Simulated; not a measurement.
{"formula": "K2CrO4", "space_group": "Pnma", "property": "relaxed structure and ground state", "method": {"name": "PBE+U (U = 2.8 eV on Cr)", "program": "dft", "in_general": "The crystal is relaxed with density functional theory in a plane-wave PAW code, using PBE+U, with spin. That is PBE, a GGA functional, with Dudarev's U of 2.4 eV on V, 2.8 eV on Cr, 3.9 eV on Mn, 3.5 eV on Fe, 3.32 eV on Co, 6.2 eV on Ni, 4.38 eV on Mo and 6.2 eV on W. DFT starts from a learned potential's guess (PET-MAD or PET-OMat) where that lies near the starting structure, and from the starting structure too where the guess goes far. A few collinear magnetic orders are tried wherever a moment survives, and the relaxation keeps the starting symmetry unless such an order, or an order of the orbitals, lowers it. All this is at 0 K, for perfectly ordered crystals, without zero-point energy, spin–orbit coupling or long-range dispersion forces. Each U acts on the metal's d orbitals, made orthogonal to its neighbours' orbitals. The values are those that Wang et al. use (2021, Sci. Rep. 11, 15496), but we refitted V's, Cr's and Fe's to measured enthalpies, since theirs act on other orbitals and are too strong on these. With a U the d electrons can settle in several states, so the DFT code searches for the lowest within the cell. Where its orbitals have less symmetry than the crystal, the atoms are free to follow.", "caveats": ["The reference energies of O₂, F₂, Cl₂ and each metal with a U, and most values of U, were fitted to measured formation enthalpies, which may have included this crystal's."]}, "structure": {"cell": {"a": 7.77, "b": 6.072, "c": 10.561}, "sites": [["K", "4c", -0.0029, 0.25, 0.2007], ["K", "4c", 0.3312, 0.25, 0.9262], ["Cr", "4c", 0.2768, 0.25, 0.5848], ["O", "4c", 0.1819, 0.25, 0.4435], ["O", "4c", 0.4874, 0.25, 0.5677], ["O", "8d", 0.2163, 0.027, 0.6636]], "relaxed_in": "PBE+U (U = 2.8 eV on Cr)", "starting_structure": "a measured one from the Crystallography Open Database", "before_relaxation": {"space_group": "Pnma", "cell": {"a": 7.663, "b": 5.922, "c": 10.388}, "sites": [["K", "4c", 0.0111, 0.25, 0.1998], ["K", "4c", 0.3346, 0.25, 0.9145], ["Cr", "4c", 0.271, 0.25, 0.5794], ["O", "4c", 0.1976, 0.25, 0.43], ["O", "4c", 0.4845, 0.25, 0.58], ["O", "8d", 0.1978, 0.0233, 0.6529]]}}, "values": {"volume_Å3_per_atom": 17.8, "density_g_per_cm3": 2.59, "formation_energy_eV_per_atom": -2.102, "band_gap_eV": 2.97, "least_direct_gap_eV": 2.97, "magnetic_order": "none"}, "measured": ["Measured at an unlisted temperature: a = 7.663 Å, b = 5.922 Å and c = 10.388 Å (McGinnety, Acta Crystallographica B, 1972; COD 9007570). The relaxed volume is 5.7% larger. In the measured cell, the relaxed fractional coordinates put every atom within 0.19 Å of its measured place."], "notes_on_the_results": {"notes": ["Relaxed K₂CrO₄: space group Pnma, 28 atoms in the primitive cell, 17.80 Å³ per atom, 2.59 g/cm³", "Neighbours: K1 has 9 O (7 at 2.76 to 2.94 and 2 at 3.35 Å). K2 has 10 O (1 at 2.67 and 9 at 3.04 to 3.42 Å) [1 more O at 3.98 Å]. Cr has 4 O (1 at 1.65 and 3 at 1.66 Å) [CrO₄ tetrahedron]. O1 has 1 Cr at 1.66 Å and 5 K at 2.88 to 3.05 Å. O2 has 1 Cr at 1.65 Å and 4 K (1 at 2.67, 1 at 2.84 and 2 at 3.35 Å). O3 has 1 Cr at 1.66 Å and 5 K at 2.76 to 3.42 Å. The shortest K–Cr distance is 3.46 Å and K–K 3.89 Å.", "Formation energy: −2.102 eV per atom, from bcc K (space group Im-3m), Cr's fitted energy and O₂'s fitted energy.", "Magnetism: no moments survive from a start with parallel spins.", "Occupations of the d shells' natural orbitals, out of 1 for each spin, with U = 2.8 eV on Cr: Cr, 0.45 × 3, 0.44 × 2 in both spins.", "Band gap (PBE+U): 2.97 eV, direct, at Γ."]}, "run_times": {"this_calculation": ["The learned potential PET-OMat, first guess at the structure, which DFT may not use (28 atoms): 11 s on 4 vCPUs (AMD EPYC).", "PBE+U single point, 2 runs (28 atoms): 25 s (72 k-points) and 32 s (24 k-points, spin-polarised) on 4 vCPUs (AMD EPYC).", "PBE+U relaxation (28 atoms, 24 k-points, 12 steps): 1.9 min on 4 vCPUs (AMD EPYC).", "PBE+U single point with band energies, 2 runs (28 atoms, 72 k-points): 11 s (bands at 14 k-points) and 18 s (bands at 57 k-points) on 16 vCPUs (AMD EPYC).", "Together these used 20 vCPU-minutes."]}}